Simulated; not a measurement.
{"formula": "SnVSe2", "space_group": "P6_3/mmc", "property": "orbital make-up of the electronic states", "method": {"name": "r²SCAN, with Löwdin's projections of the states", "program": "our DFT code", "known_error": "In our tests on 61 crystals, our DFT code and VASP agreed within 0.05 eV on a centre and 1 point on a share nine times in ten, but another choice of orbitals often changes a share by 10 to 60% of itself, and typically moves a centre by 0.1 eV, or by 0.3 for an early metal's d and 0.7 for a metal's p."}, "notes": ["Our DFT code projects the states on free atoms' orbitals, made orthogonal by Löwdin's method, and our own script averages over energy, so counts and shares are approximate.", "A shell's centre is the mean energy of the middle 80% of its filled states, over all its element's atoms, and its marks are the means around their 10% and 90% points. Its count includes its share of the bonds, so a formally empty shell has one too.", "Energies are from the Fermi level, and states are counted down to −17 eV. A shell may have gaps between its marks, so its centre is a mean and needn't be a level. Weight in a distant band can pull a mark far out, and the centre too.", "Densities of states are of both spins, and are converged to about 5%, except beside narrow peaks and in dips. Those at the Fermi level are averaged over about 0.1 eV, so beside a steep edge they take in its tail.", "The rest of the states lies in shells that aren't named, such as most elements' outer s, or in no orbital, as between the atoms. Most metals' empty p shells aren't projected on, so their neighbours' counts and shares take in part of that weight.", "These states are calculated without spin–orbit coupling, which would split Se 4p and Sn 5p.", "The remaining notes are on the crystal's structure and ground state.", "Without a U, r²SCAN can turn an insulating sulfide or selenide with moments into a metal, as r²SCAN did GaV₄S₈ in our tests, though most such metals had no gap in HSE06 either.", "r²SCAN can give a metal moments that are too large, or that the real one lacks, and can choose the wrong order."], "caution": "The crystal's structure or ground state is in some doubt; see the notes after the results.", "structure": {"cell": {"a": 3.412, "c": 17.936}, "sites": [["Sn", "2a", 0, 0, 0], ["V", "2c", "1/3", "2/3", 0.25], ["Se", "4e", 0, 0, 0.1642]], "relaxed_in": "r²SCAN", "starting_structure": "a calculated one, made by putting other elements into a structure from the Materials Project or the Crystallography Open Database and relaxing it with the learned potential PET-OMat"}, "values": {"filled_shells": {"Sn 5s": {"electrons_per_atom": 1.7, "centre_eV": -6.56, "lower_mark_eV": -9.1, "upper_mark_eV": -1.8}, "Sn 5p": {"electrons_per_atom": 2.1, "centre_eV": -3.22, "lower_mark_eV": null, "upper_mark_eV": -0.7}, "V 3d": {"electrons_per_atom": 3.9, "centre_eV": -2.11, "lower_mark_eV": -5.6, "upper_mark_eV": -0.4}, "Se 4p": {"electrons_per_atom": 4.5, "centre_eV": -3.59, "lower_mark_eV": -5.8, "upper_mark_eV": -1.6}}, "states_at_the_fermi_level_per_eV_per_atom": 0.42, "mean_states_per_eV_per_atom_in_ranges_from_the_fermi_level": {"−1.5 to 0 eV": 0.48, "−0.3 to 0 eV": 0.42, "0 to 0.3 eV": 0.31, "0 to 1.5 eV": 0.46}, "shares_at_the_fermi_level_percent": {"V 3d": 57, "Sn 5p": 21, "Se 4p": 13, "Sn 5s": 5, "the rest": 4}, "states_at_the_fermi_level_per_eV_per_atom_of_its_element": {"Sn 5s": 0.08, "Sn 5p": 0.34, "V 3d": 0.96, "Se 4p": 0.11}}, "ground_state": {"method": "r²SCAN", "program": "our DFT code", "energy_above_hull_meV_per_atom": 134, "magnetic_order": "antiferromagnetic"}, "notes_on_the_results": {"notes": ["Part of Sn 5p lies far down, among the s bands, which pull its lower mark down to −8.8 eV, so that isn't given as a value.", "Within 1.5 eV of the Fermi level the density of states, per eV and atom and averaged over about 0.1 eV, is highest (0.80) at the upper end of that range. Within 1.5 eV of the Fermi level it is lowest (0.19) at +0.40 eV.", "The remaining notes are on the crystal's structure and ground state.", "In its magnetic order, a distortion strains the crystal by up to 0.9% and shifts atoms by up to 0.08 Å, which is averaged out in the structure that is given."]}, "run_times": {"this_property": ["Our DFT code, r²SCAN single point with density of states (16 atoms, 198 k-points, 836-point k-mesh for the density of states, spin-polarised): 2.2 min on 16 vCPUs (AMD EPYC)."]}}